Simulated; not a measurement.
{"formula": "Rb3VF6", "space_group": "P-1", "property": "magnetic ground state among collinear orders", "method": {"name": "r²SCAN+U (U = 1 eV on V)", "program": "dft", "known_error": "On oxides and halides with a U in our tests, it told rightly whether a magnet has a net moment or is an antiferromagnet in 158 of 184, missed measured ordered moments by 0.3 μB on average, and gave an order to 10 of 11 that really have none. Its competing phases and elements may have used any of our builds. Put on one zero, their energies agreed within 0.13 meV per atom in nine of ten, but about one magnetic run in fifty ended in another state."}, "notes": ["The moments are spins alone, and a site's is that within a sphere whose radius is about 0.4 of its atom's shortest bond.", "In our tests on five chlorides and bromides, the gap in r²SCAN with a U was up to 1.5 eV too narrow. We have tested no fluoride, whose gap may be several eV too narrow."], "caution": "Some of these results are doubtful; see the notes after them.", "structure": {"cell": {"a": 6.269, "b": 6.482, "c": 6.263, "alpha": 89.79, "beta": 119.73, "gamma": 118.41}, "sites": [["Rb", "1a", 0, 0, 0], ["Rb", "2i", 0.5032, 0.2675, 0.7531], ["V", "1g", 0, 0.5, 0.5], ["F", "2i", 0.0174, 0.3578, 0.7777], ["F", "2i", 0.0612, 0.7871, 0.6803], ["F", "2i", 0.4249, 0.6647, 0.6758]], "relaxed_in": "r²SCAN+U (U = 1 eV on V)", "starting_structure": "a calculated one from the Alexandria database"}, "values": {"magnetic_order": "ferromagnetic", "kind_of_order_is_decided_in_this_method": false, "net_moment_μB_per_formula_unit": 2.0, "magnetisation_T": 0.13, "site_moments_μB": {"V": 1.54}}, "ground_state": {"method": "r²SCAN+U", "program": "dft", "energy_above_hull_meV_per_atom": 0}, "notes_on_the_results": {"notes": ["The lowest orders that were compared lie within 1 meV per magnetic atom of each other, so in this method the crystal would order only below about 10 K, if at all, unless other pairs of spins couple more strongly.", "The magnetic order is undecided, since the lowest states are too close to rank with confidence. One of them has opposed spins and no net moment, and the values are for another.", "This is the lowest state found from nine collinear starts. With the full k-points, and relaxed only where that promised a gain, the best other state, in which the share of V–V pairs that are opposed is half at 6.27 Å, none at 6.48 Å and all at 6.53 Å, lies within 0.1 meV per V of it.", "The electrons with a U may settle in several states, and this is the lowest that a search found in this cell."]}}